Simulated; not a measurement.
{"formula": "Na5B2P3O13", "space_group": "P2_1", "property": "spin–orbit splittings at the band edges", "method": {"name": "r²SCAN with spin–orbit coupling", "program": "dft", "known_error": "In our tests on 11 semiconductors with no atom heavier than tellurium, r²SCAN's split-off energies were typically 5% under the measured ones (in Carrier and Wei, arXiv:cond-mat/0403409), while its gaps are usually too narrow, and its spin splittings have had only one test against measurement (Sakano et al., arXiv:1205.3005)."}, "notes": ["The bands, and so the gap, were made self-consistent with spin–orbit coupling, with no atom moved.", "Coordinates of k are in the reciprocal axes of the conventional cell.", "The remaining notes are on the crystal's structure and ground state.", "The gap in r²SCAN is typically 20 to 30% too narrow, by our tests."], "structure": {"cell": {"a": 6.696, "b": 11.555, "c": 7.643, "beta": 114.98}, "sites": [["Na", "2a", 0.0233, -0.0014, 0.4842], ["Na", "2a", 0.1183, 0.7674, 0.2779], ["Na", "2a", 0.1454, 0.2786, 0.2669], ["Na", "2a", 0.4028, 0.404, 0.9568], ["Na", "2a", 0.4488, 0.5, 0.4899], ["B", "2a", 0.2874, 0.6829, 0.0003], ["B", "2a", 0.3685, 0.1321, 0.0068], ["P", "2a", 0.0015, 0.0175, 0.9911], ["P", "2a", 0.3434, 0.7483, 0.6926], ["P", "2a", 0.3415, 0.2297, 0.6764], ["O", "2a", 0.0174, 0.4433, 0.8545], ["O", "2a", 0.0747, 0.6467, 0.9933], ["O", "2a", 0.1234, 0.4747, 0.2121], ["O", "2a", 0.2338, 0.7684, 0.8384], ["O", "2a", 0.2359, 0.1914, 0.8188], ["O", "2a", 0.2419, 0.647, 0.5611], ["O", "2a", 0.2535, 0.0343, 0.0403], ["O", "2a", 0.2489, 0.3473, 0.5962], ["O", "2a", 0.3065, 0.1386, 0.5263], ["O", "2a", 0.3359, 0.8605, 0.5895], ["O", "2a", 0.4063, 0.7495, 0.1849], ["O", "2a", 0.4079, 0.2235, 0.1604], ["O", "2a", 0.4257, 0.5932, 0.9876]], "relaxed_in": "r²SCAN", "starting_structure": "a measured one from the Crystallography Open Database"}, "values": {"r²SCAN_gap_without_the_coupling_eV": 6.01, "r²SCAN_gap_with_the_coupling_eV": 6.01, "valence_top_at": "zone-boundary point k = (0.5, 0, 0)", "conduction_bottom_at": "Γ", "valence_spin_splitting_meV": 0, "valence_spin_splitting_coefficient_α_eV_Å": "under 0.05", "conduction_spin_splitting_meV": 0, "conduction_spin_splitting_coefficient_α_eV_Å": "under 0.05"}, "ground_state": {"method": "r²SCAN", "program": "dft", "energy_above_hull_meV_per_atom": 0, "magnetic_order": "none"}, "notes_on_the_results": {"notes": ["Without the coupling, neither edge is a threefold level that lies clear of the other bands, so no split-off energy is given.", "Spins at the valence edge: the band's two branches lie within 1 meV of each other. Near the zone-boundary point k = (0.5, 0, 0) they have no splitting that is linear in k, or one with a coefficient under 0.05 eV Å.", "Spins at the conduction edge: the band's two branches lie within 1 meV of each other. Near Γ they have no splitting that is linear in k, or one with a coefficient under 0.05 eV Å."]}, "run_times": {"this_property": ["r²SCAN+SOC single point with band energies (46 atoms, 18 k-points, with a search for the band edges over many further k-points): 3.8 min on 16 vCPUs (AMD EPYC)."]}}